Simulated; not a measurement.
{"formula": "CaMgSiO4", "space_group": "Pnma", "property": "the elastic constants, and the bulk, shear and Young's moduli", "method": {"name": "small strains, starting from the crystal as relaxed in revPBE", "program": "our DFT code", "run_in": "revPBE", "as_run": ["Our DFT code strained the relaxed crystal, in revPBE."], "in_general": "The cell is strained slightly along each independent direction, its atoms are relaxed, and the elastic constants are read from the stresses, in the ground state's own method and magnetic order. The moduli are Hill's means for a dense polycrystal at 0 K. They say how a perfect crystal gives at first, and nothing of when it yields or breaks. Our DFT code, VASP or ABINIT gives the forces and stresses, and our own scripts fit the constants to them. Outside our DFT code they also relax the atoms, and they correct VASP's stress for its cutoff."}, "notes": ["Our DFT code strained the relaxed crystal, in revPBE."], "values": {"bulk_modulus_in_GPa": 92, "shear_modulus_in_GPa": 51, "Young's_modulus_in_GPa": 129}, "structure": {"cell": {"a": 11.33, "b": 6.481, "c": 4.903}, "sites": [["Ca", "4c", 0.222, 0.25, 0.4801], ["Mg", "4a", 0, 0, 0], ["Si", "4c", 0.4183, 0.25, 0.9089], ["O", "4c", 0.0501, 0.25, 0.748], ["O", "4c", 0.4218, 0.25, 0.2431], ["O", "8d", 0.1475, 0.5454, 0.2712]], "relaxed_in": "revPBE", "starting_structure": "a measured one from the Crystallography Open Database"}, "notes_on_the_results": {"notes": ["Elastic constants in GPa (atoms relaxed under strains of about 1%, x along a and y in the plane of a and b): C₁₁ = 134, C₁₂ = 64.2, C₁₃ = 48.2, C₂₂ = 162, C₂₃ = 56.1, C₃₃ = 198, C₄₄ = 52.4, C₅₅ = 52.2, C₆₆ = 46.2.", "A polycrystal, by Hill's mean: bulk modulus 91.5 GPa, shear modulus 51.2 GPa, Young's modulus 129 GPa, Poisson's ratio 0.26."]}, "run_times": {"this_calculation": ["Our DFT code, revPBE relaxation in a fixed cell for the elastic constants, 7 runs (28 atoms, 60 k-points): from 11 s (4 steps) to 25 s (5 steps) on 16 vCPUs, summing to 2.1 min."]}}